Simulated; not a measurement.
{"formula": "Li2Te", "space_group": "Fm-3m", "property": "relaxed structure and ground state", "method": {"name": "r²SCAN+D3", "program": "dft", "in_general": "The crystal is relaxed with density functional theory in a plane-wave PAW code, using r²SCAN+D3, with spin. That is r²SCAN, a meta-GGA functional, with the D3(BJ) correction for dispersion forces. DFT starts from a learned potential's guess (PET-MAD or PET-OMat) where that lies near the starting structure, and from the starting structure too where the guess goes far. A few collinear magnetic orders are tried wherever a moment survives, and the relaxation keeps the starting symmetry unless such an order lowers it. All this is at 0 K, for perfectly ordered crystals, without zero-point energy, spin–orbit coupling or a Hubbard U. D3 adds an attraction between pairs of atoms, whose strength goes by their elements and their numbers of neighbours. It is used with Becke–Johnson damping and without its three-body term. D4 has one, but its pair terms differ too, since they depend on charges and have other fitted numbers. In the binding between layers, chains or molecules, that difference outweighed the triples in about half of 38 crystals that we compared. For some elements the pairs' strength can change abruptly with the number of neighbours, which put steps of up to 75 meV per atom in the energies of their measured crystals as we scaled the cells. Such steps turned up with Cr, Mn, Fe, Co, Ni, Ge, Mo, Tc, Ru, Pd, In, Sn, W, Re, Tl and Pb, though seldom with some of them.", "caveats": ["Spin–orbit coupling, which is left out, may narrow this gap. In our tests on 257 tellurides, pooled over methods from PBE and r²SCAN to hybrids and G₀W₀, it took 0.2 eV off the gap in the median, and up to 0.6."]}, "structure": {"cell": {"a": 6.441}, "sites": [["Li", "8c", 0.25, 0.25, 0.25], ["Te", "4a", 0, 0, 0]], "relaxed_in": "r²SCAN+D3", "starting_structure": "a measured one from the Crystallography Open Database", "before_relaxation": {"space_group": "Fm-3m", "cell": {"a": 6.504}, "sites": [["Li", "8c", 0.25, 0.25, 0.25], ["Te", "4a", 0, 0, 0]]}}, "values": {"volume_Å3_per_atom": 22.27, "density_g_per_cm3": 3.52, "formation_energy_eV_per_atom": -1.206, "band_gap_eV": 2.9, "least_direct_gap_eV": 3.97, "magnetic_order": "none"}, "measured": ["Measured at an unlisted temperature: a = 6.504 Å (Zintl et al., Zeitschrift für Elektrochemie und angewandte physikalische Chemie 40, 588, 1934; COD 1010875). Cells that old were often given in kX units, and so may be 0.2% too short. The relaxed volume is 2.9% smaller."], "notes_on_the_results": {"notes": ["Relaxed Li₂Te: space group Fm-3m, 3 atoms in the primitive cell, 22.27 Å³ per atom, 3.52 g/cm³", "Neighbours: Li has 4 Te at 2.79 Å [LiTe₄ tetrahedron]. Te has 8 Li at 2.79 Å [TeLi₈ cube]. The shortest Li–Li distance is 3.22 Å.", "Formation energy: −1.206 eV per atom, from bcc Li (space group Im-3m) and trigonal Te (space group P3_121).", "Magnetism: no moments survive from a start with parallel spins.", "Band gap (r²SCAN+D3): 2.90 eV, indirect, from Γ to X. The least direct gap is 3.97 eV, at Γ. Spin–orbit coupling, which is left out, may narrow this gap. In our tests on 257 tellurides, pooled over methods from PBE and r²SCAN to hybrids and G₀W₀, it took 0.2 eV off the gap in the median, and up to 0.6."]}, "run_times": {"this_calculation": ["r²SCAN+D3 single point, 2 runs (3 atoms): 4 s (8×8×8 k-mesh) and 5 s (5×5×5 k-mesh, spin-polarised) on 4 vCPUs (AMD EPYC).", "r²SCAN+D3 relaxation (3 atoms, 5×5×5 k-mesh, 5 steps): 5 s on 4 vCPUs (AMD EPYC).", "r²SCAN+D3 single point with band energies, 3 runs (3 atoms, 5×5×5 k-mesh): from 4 s (bands at 11 k-points) to 5 s (bands at 47 k-points) on 4 vCPUs, summing to 13 s.", "s-dftd3, D3 dispersion energies at several volumes (3 atoms): 1 s on 4 vCPUs (AMD EPYC).", "Together these used 1.9 vCPU-minutes."]}}